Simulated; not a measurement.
{"formula": "Sr8AuP5", "space_group": "I-4", "property": "effective masses", "method": {"name": "r²SCAN+rVV10 without spin–orbit coupling or phonons, as the bare bands' conductivity masses, averaged over each edge's carriers at 300 K", "program": "The DFT code and BoltzTraP2 26.3.1", "known_error": "In our tests against HSE06 with spin–orbit coupling, r²SCAN's mean masses were 8% off for the electrons of 12 semiconductors and 13% off for the holes of nine, which were mostly too light."}, "notes": ["A carrier's mass is the harmonic mean over directions.", "The distance to the next band is the least at one k-point, among the states within 0.1 eV of the edge.", "Spin–orbit coupling on its heavy atoms can change the masses markedly.", "Coordinates of k are in the reciprocal axes of the conventional cell.", "The remaining notes are on the crystal's structure and ground state.", "The gap in r²SCAN+rVV10 is typically 20 to 30% too narrow, by our tests.", "With spin–orbit coupling a gap in r²SCAN+rVV10 is usually too narrow, so it needn't be nearer the real one than the gap without."], "values": {"electron_mass_mₑ": 2.5, "electron_masses_by_direction_mₑ": {"in the ab plane": 5.1, "along c": 1.3}, "electron_density_of_states_mass_mₑ": 6.8, "effective_density_of_conduction_states_at_300_K_per_cm3": 4.4e+20, "conduction_bottom_at": "zone-boundary point k = (0.5, 0, 0.5)", "distance_to_the_next_conduction_band_eV": 0.1, "hole_mass_mₑ": 1.7, "hole_masses_by_direction_mₑ": {"in the ab plane": 1.4, "along c": 2.4}, "hole_density_of_states_mass_mₑ": 3.4, "effective_density_of_valence_states_at_300_K_per_cm3": 1.6e+20, "valence_top_at": "near k = (0.29, 0.01, 0)", "distance_to_the_next_valence_band_eV": 0.0}, "structure": {"cell": {"a": 9.293, "c": 9.204}, "sites": [["Sr", "8g", 0.069, 0.1896, 0.3162], ["Sr", "8g", 0.0746, 0.3327, 0.9431], ["Au", "2a", 0, 0, 0], ["P", "2c", 0, 0.5, 0.25], ["P", "8g", 0.1333, 0.2525, 0.6293]], "relaxed_in": "r²SCAN+rVV10", "starting_structure": "a calculated one from the Alexandria database"}, "ground_state": {"method": "r²SCAN+rVV10", "program": "dft", "energy_above_hull_meV_per_atom": 0, "magnetic_order": "none"}, "run_times": {"this_property": ["r²SCAN+rVV10 single point with band energies, 2 runs (14 atoms, 3×3×3 k-mesh): 12 s (bands at 1 k-point) and 23 s (bands at 21 k-points) on 4 vCPUs (AMD EPYC).", "r²SCAN+rVV10 single point with band energies, 5 runs (14 atoms, 3×3×3 k-mesh): from 19 s (bands at 159 k-points) to 43 s (bands at 320 k-points) on 16 vCPUs (AMD EPYC), summing to 2.4 min.", "BoltzTraP2, band interpolation and Boltzmann transport (14 atoms, 8 bands, 500 irreducible k-points): 13 s on 4 vCPUs (AMD EPYC).", "Together these used 42 vCPU-minutes."]}}